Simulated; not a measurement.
{"formula": "CaFe2NpO6", "space_group": "P1", "property": "Mössbauer parameters", "of": {"nucleus": "237Np"}, "method": {"name": "r²SCAN", "program": "dft", "known_error": "In our tests its isomer shifts missed 6 measured ones by 6 mm/s on average, of a range of 92."}, "notes": ["The parameters are for atoms at rest. They are calculated with harder PAW data than usual. Velocities are for the γ ray of 59.54 keV. They are calculated without the U, on the structure and in the magnetic order that r²SCAN+U gave. The coupling is eQVzz, for the ground level's tabulated quadrupole moment Q of +3886 mb (Stone, IAEA, INDC(NDS)-0833, 2021).", "The isomer shift is against NpAl₂, from the density at the nucleus by a straight line that is fitted to the measured shifts of 6 sites. So few sites, of which only one is in a metal, make the known error itself unsure. The one of Np(VI) was missed by 16 mm/s when it was left out of the fit. We haven't compared this nucleus's calculated couplings with measured ones.", "Spin–orbit coupling is left out, which can move the gradients at and beside Np. In our tests it moved some heavy elements' by next to nothing, and Bi's in Bi₂Se₃ by over half.", "The gradients are those of the magnetic state, whose order, uneven filling of the orbitals or slight distortion can give a site a gradient or an asymmetry that the structure's symmetry forbids.", "The remaining notes are on the crystal's structure and ground state.", "The ground state's moments on neptunium are the spins alone, without the orbital moments that spin–orbit coupling brings. The real moments on neptunium, and their order, may be quite different, or they may vanish.", "In our tests on oxides, the gap in r²SCAN with a U missed measured ones by 0.5 eV on average, and was about as often too wide as too narrow.", "With spin–orbit coupling a gap in r²SCAN+U is usually too narrow, so it needn't be nearer the real one than the gap without.", "r²SCAN+U can choose the wrong magnetic order, or give one to a crystal that really has none."], "caution": "The crystal's structure or ground state is in some doubt; see the notes after the results.", "values": {"sites": {"Np": {"isomer_shift_mm_per_s": -54, "quadrupole_coupling_mm_per_s": null}}}, "structure": {"cell": {"a": 5.413, "b": 5.488, "c": 5.756, "alpha": 90.53, "beta": 116.39, "gamma": 119.47}, "sites": [["Ca", "1a", 0, 0, 0], ["Fe", "1a", 0.5665, 0.2755, 0.8502], ["Fe", "1a", 0.5998, 0.8217, 0.3825], ["Np", "1a", 0.9832, 0.4906, 0.4667], ["O", "1a", 0.0967, 0.2094, 0.6638], ["O", "1a", 0.1194, 0.4367, 0.2049], ["O", "1a", 0.4681, 0.8854, 0.661], ["O", "1a", 0.5232, 0.1044, 0.1712], ["O", "1a", 0.7778, 0.6874, 0.2092], ["O", "1a", 0.7949, 0.5562, 0.6864]], "relaxed_in": "r²SCAN+U (U = 2.5 eV on Fe and 1 eV on Np)", "starting_structure": "a calculated one from the Alexandria database"}, "ground_state": {"method": "r²SCAN+U", "program": "dft", "energy_above_hull_meV_per_atom": 178, "magnetic_order": "ferrimagnetic"}, "notes_on_the_results": {"notes": ["At Np the calculation gives a quadrupole coupling eQVzz of +29.09 mm/s, from Vzz = +14.9 at 25° to its shortest bond (to O) and η = 0.20, with Vzz in 10²¹ V/m².", "No quadrupole coupling is given as a value, since the f shell may be partly filled, and this calculation can't be relied on for which of its orbitals are filled.", "No hyperfine field is given, since at Np it usually comes mostly from the 5f electrons' orbital moment, which needs spin–orbit coupling.", "The remaining notes are on the crystal's structure and ground state.", "The electrons with a U may settle in several states, and this is the lowest that a search found in this cell."]}, "run_times": {"this_property": ["r²SCAN single point (10 atoms, 100 k-points, spin-polarised): 2.2 min on 4 vCPUs (Intel Xeon).", "r²SCAN single point (10 atoms, 7×7×7 k-mesh, spin-polarised): 2.9 min on 16 vCPUs (Intel Xeon).", "r²SCAN single point with electric field gradients (10 atoms, 7×7×7 k-mesh, spin-polarised, 800 eV cutoff): 3.5 min on 16 vCPUs (Intel Xeon).", "Together these used 1.8 vCPU-hours."]}}